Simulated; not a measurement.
{"formula": "Y3ZnAl3Ge2", "space_group": "P-62m", "property": "orbital make-up of the electronic states", "method": {"name": "r²SCAN, with Löwdin's projections of the states", "program": "our DFT code", "known_error": "In our tests on 61 crystals, our DFT code and VASP agreed within 0.05 eV on a centre and 1 point on a share nine times in ten, but another choice of orbitals often changes a share by 10 to 60% of itself, and typically moves a centre by 0.1 eV, or by 0.3 for an early metal's d and 0.7 for a metal's p."}, "notes": ["Our DFT code projects the states on free atoms' orbitals, made orthogonal by Löwdin's method, and our own script averages over energy, so counts and shares are approximate.", "A shell's centre is the mean energy of the middle 80% of its filled states, over all its element's atoms, and its marks are the means around their 10% and 90% points. Its count includes its share of the bonds, so a formally empty shell has one too.", "In our tests against measurement (in arXiv:1505.05245 and arXiv:2007.11150), r²SCAN put the d states of Zn and Cd 1.6 to 3.2 eV too high.", "Energies are from the Fermi level, and states are counted down to −17 eV. A shell may have gaps between its marks, so its centre is a mean and needn't be a level. Weight in a distant band can pull a mark far out, and the centre too.", "Densities of states are of both spins, and are converged to about 5%, except beside narrow peaks and in dips. Those at the Fermi level are averaged over about 0.1 eV, so beside a steep edge they take in its tail.", "The rest of the states lies in shells that aren't named, such as most elements' outer s, or in no orbital, as between the atoms. Most metals' empty p shells aren't projected on, so their neighbours' counts and shares take in part of that weight.", "The d shell of Y is wide enough to take in part of the neighbours' states, so its weight in the filled states and at the Fermi level can be too high."], "values": {"filled_shells": {"Y 4d": {"electrons_per_atom": 2.3, "centre_eV": -2.55, "lower_mark_eV": -7.2, "upper_mark_eV": -0.4}, "Zn 3d": {"electrons_per_atom": 9.9, "centre_eV": -8.16, "lower_mark_eV": -8.3, "upper_mark_eV": -8.0}, "Al 3p": {"electrons_per_atom": 2.3, "centre_eV": -3.53, "lower_mark_eV": -8.4, "upper_mark_eV": -0.9}, "Ge 4s": {"electrons_per_atom": 1.3, "centre_eV": -9.03, "lower_mark_eV": -10.1, "upper_mark_eV": -4.8}, "Ge 4p": {"electrons_per_atom": 3.0, "centre_eV": -2.97, "lower_mark_eV": -5.5, "upper_mark_eV": -1.1}}, "states_at_the_fermi_level_per_eV_per_atom": 0.34, "mean_states_per_eV_per_atom_in_ranges_from_the_fermi_level": {"−1.5 to 0 eV": 0.34, "−0.3 to 0 eV": 0.37, "0 to 0.3 eV": 0.33, "0 to 1.5 eV": 0.48}, "shares_at_the_fermi_level_percent": {"Y 4d": 58, "Al 3p": 18, "Ge 4p": 14, "Zn 3d": 1, "Ge 4s": 1, "the rest": 9}, "states_at_the_fermi_level_per_eV_per_atom_of_its_element": {"Y 4d": 0.59, "Zn 3d": 0.02, "Al 3p": 0.18, "Ge 4s": 0.008, "Ge 4p": 0.22}}, "structure": {"cell": {"a": 7.063, "c": 4.161}, "sites": [["Y", "3f", 0.4013, 0, 0], ["Zn", "1a", 0, 0, 0], ["Al", "3g", 0.762, 0, 0.5], ["Ge", "2d", "1/3", "2/3", 0.5]], "relaxed_in": "r²SCAN", "starting_structure": "a calculated one from the Alexandria database"}, "ground_state": {"method": "r²SCAN", "program": "our DFT code", "energy_above_hull_meV_per_atom": 7, "magnetic_order": "none"}, "notes_on_the_results": {"notes": ["Within 1.5 eV of the Fermi level the density of states, per eV and atom and averaged over about 0.1 eV, is highest (0.78) at +1.15 eV. Within 1.5 eV of the Fermi level it is lowest (0.23) at −1.35 eV."]}, "run_times": {"this_property": ["Our DFT code, r²SCAN single point with density of states (9 atoms, 324 k-points, 1,936-point k-mesh for the density of states): 19 s on 16 vCPUs (AMD EPYC)."]}}